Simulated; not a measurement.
{"material": "amorphous SiO₂/largely crystalline HfO₂ with an oxide layer of 50% La and 50% Sr", "family": "dipole layers between amorphous silica and largely crystalline hafnia", "design": {"dopant": "La", "codopant": "Sr", "share": 50}, "added_cations_1e14_per_cm2": {"La": 3.63, "Sr": 3.63}, "method": "Learned potentials made this structure. NEP89 quenched the two films, and PET-MAD relaxed them, and then, with every mass set to 25 u, melted the middle of the stack at 5000 K, held it at 3200 K for 4.5 ps, cooled it to 1400 K in 9 ps and then to 100 K, and relaxed it. r²SCAN at 500 eV (PAW, Γ point, dipole correction) then relaxed it for up to 12 steps, towards 0.12 eV/Å. Atoms tagged 0 stayed where the potentials put them, and those tagged 2 moved as one body. The undoped stacks' and crystalline oxides' values were calculated beforehand in the DFT code, with the same PAW files. A threshold shift is the vacuum step of a blank, which is the same stack with a layer of HfO₂, less this stack's.", "check_against_measurements": "This method missed its check: for six elements, differences between mean shifts were 0.32 V off, where 0.25 was allowed and predicting no change gives 0.44. That supports a large change's direction, and not its size. The other quantities are unchecked. Measured with Sr alone, in other stacks: the most negative of five caps of unknown dose (Kirsch et al., Applied Physics Letters, 2008), whose shifts were 0.25 to 0.6 V in size (Sivasubramani et al., VLSI Symposium 2007).", "limits": "There is no silicon channel, gate metal or fixed charge, and the layer was put at the interface by hand. The potentials have no explicit long-range electrostatics. PET-MAD's energies favour large dipoles more than r²SCAN's do, so it probably exaggerates differences between layers. The slab's free faces can set its gap. The melt's height is fixed by an assumed volume for each oxide, which the added thickness mostly repeats.", "note": "This is one small glass. Its step scatters from glass to glass by 0.6 to 1.2 V, depending on the layer, so only the mean of many is a prediction. A state's shares are as the DFT code divides it among the atoms, and another division would give other shares.", "zero_of_the_shifts": "The blank only adds HfO₂ to HfO₂, which should shift nothing, yet its vacuum step lies 0.26 ± 0.05 V from that of the stack with no layer, for an unknown cause. So the zero of these shifts is unsure by about that much, and those from the blank were mostly more negative than the measured ones.", "threshold_shift_of_all_cells_V": {"mean": -0.976, "standard_error": 0.083, "cells": 127, "mean_from_the_stack_with_no_layer": -0.716}, "r2SCAN": {"vacuum_step_hafnia_less_silica_eV": 1.237, "slab_gap_eV": 1.441, "highest_filled_state_shares": {"O": 0.95, "Si": 0.0, "Hf": 0.04, "La": 0.01, "Sr": 0.0}, "lowest_empty_state_shares": {"O": 0.58, "Si": 0.41, "Hf": 0.0, "La": 0.0, "Sr": 0.0}, "threshold_shift_V": -2.731, "largest_force_left_eV_per_angstrom": 0.081, "dopants": {"La": {"effective_coordination_number": 5.01, "oxygen_bond_angstrom": 2.38, "share_of_its_oxygens_on_Si": 0.63, "share_of_its_oxygens_on_Hf": 0.53}, "Sr": {"effective_coordination_number": 4.85, "oxygen_bond_angstrom": 2.472, "share_of_its_oxygens_on_Si": 0.79, "share_of_its_oxygens_on_Hf": 0.42}}, "Si_O_Si_bridges": 39, "oxygens_on_one_Si": 17, "O_O_bonds": 0}, "HSE06_on_that_structure": {"vacuum_step_hafnia_less_silica_eV": 1.214, "slab_gap_eV": 2.418}, "structure_from_the_learned_potentials": {"cell_angstrom": [10.5, 10.5, 29.0], "elements": "O Si Si O O Si Si O O Si O O Si O O O O O Si O O O O O O O O O Si O O Si O O O Si Si O O O Si O O O Si O O Si O O Si Si Si O Si O O O O Si O O Si Si Si O Si Si O O O O Hf Hf O Hf Hf O O O Hf Hf O O O O O O O O O O Hf O O O Hf Hf Hf O O O O O O Hf O Hf O O O O O O O O O Hf Hf Hf O O O Hf O O O Hf O O Hf Hf Hf O O Hf O O Hf O O Hf O Hf La O O O Sr O O O O La La O Sr O O Sr Sr La", "tags": "100010111110100100110000101010101110111100001000010111000110101000100110121112112212122212122221121221112221121211222221211111121211212222111122111111111111111111", "positions_angstrom": [[10.347, 10.429, 9.966], [2.773, 7.508, 5.946], [5.548, 6.995, 6.75], [3.584, 1.217, 7.691], [6.167, 6.311, 16.047], [3.217, 6.475, 8.456], [9.659, 5.51, 10.414], [6.578, 2.442, 14.127], [5.394, 9.008, 12.131], [1.633, 8.897, 13.198], [8.304, 2.422, 9.282], [2.497, 7.604, 7.545], [4.756, 8.643, 13.555], [8.548, 8.969, 5.788], [0.393, 4.509, 6.524], [0.529, 6.044, 11.145], [6.854, 7.806, 7.262], [10.115, 5.268, 8.887], [4.933, 2.332, 8.336], [10.01, 6.826, 16.292], [9.142, 8.653, 8.358], [6.147, 5.694, 5.988], [2.276, 0.732, 5.558], [8.913, 0.657, 7.325], [6.558, 5.084, 13.591], [10.33, 0.14, 5.18], [1.363, 2.439, 15.107], [8.212, 4.478, 7.231], [9.907, 10.446, 11.581], [4.796, 1.503, 5.408], [8.332, 6.288, 10.611], [2.027, 4.667, 6.478], [2.92, 6.644, 10.008], [1.252, 4.858, 18.246], [5.022, 2.15, 9.852], [0.05, 9.358, 8.778], [7.32, 3.652, 13.359], [0.945, 5.336, 14.547], [3.142, 9.18, 13.787], [1.994, 7.966, 11.95], [6.69, 4.342, 6.689], [7.545, 0.778, 5.064], [4.416, 7.71, 5.793], [2.776, 3.269, 6.068], [1.159, 1.442, 16.359], [5.593, 3.934, 7.831], [2.401, 5.958, 5.51], [9.656, 5.201, 7.34], [9.346, 6.672, 6.729], [9.552, 1.578, 11.678], [8.824, 0.057, 5.793], [5.463, 5.719, 14.671], [1.53, 7.211, 10.642], [0.828, 8.145, 9.542], [1.202, 10.078, 5.886], [2.55, 5.073, 7.966], [4.798, 6.534, 8.11], [9.686, 3.964, 10.992], [4.759, 7.027, 13.919], [6.364, 1.635, 5.821], [7.368, 3.1, 11.745], [6.475, 1.238, 7.404], [8.693, 2.708, 10.855], [3.366, 1.736, 6.175], [7.773, 1.135, 8.387], [0.888, 9.844, 7.476], [0.843, 6.73, 15.346], [8.456, 7.984, 7.054], [6.737, 3.186, 5.576], [0.849, 8.113, 14.399], [7.233, 0.095, 9.463], [1.851, 8.677, 5.292], [4.587, 3.401, 19.74], [4.544, 2.336, 23.51], [10.022, 2.144, 19.842], [8.029, 3.511, 19.588], [1.01, 8.666, 19.876], [2.793, 1.187, 23.934], [2.765, 2.297, 20.001], [4.504, 1.984, 18.145], [2.791, 10.253, 22.407], [6.297, 10.252, 22.405], [8.795, 3.722, 13.987], [4.544, 3.588, 21.928], [2.48, 0.448, 16.408], [6.296, 8.879, 23.875], [9.794, 8.878, 23.886], [8.055, 8.84, 21.923], [2.828, 7.559, 20.262], [2.792, 6.44, 23.935], [6.299, 9.954, 20.21], [4.544, 0.864, 22.119], [9.792, 4.998, 22.411], [8.044, 6.116, 22.115], [6.295, 1.187, 23.933], [1.044, 10.159, 18.486], [7.984, 8.409, 19.809], [4.544, 7.586, 23.507], [2.76, 6.183, 18.823], [1.036, 8.84, 21.923], [8.046, 3.59, 21.926], [9.722, 9.913, 20.302], [6.217, 7.404, 19.863], [5.455, 9.39, 14.828], [1.043, 0.867, 22.118], [2.791, 4.999, 22.413], [4.543, 6.114, 22.12], [1.024, 3.453, 19.758], [6.277, 4.81, 20.186], [6.296, 3.628, 23.881], [6.539, 1.007, 16.528], [8.046, 0.867, 22.115], [7.966, 6.846, 18.161], [9.802, 4.767, 20.243], [1.043, 3.589, 21.931], [2.79, 8.879, 23.875], [6.294, 6.438, 23.934], [8.046, 2.334, 23.508], [6.294, 5.0, 22.41], [6.08, 5.904, 18.241], [4.545, 8.839, 21.923], [4.383, 7.292, 18.173], [2.852, 10.049, 20.278], [6.227, 0.804, 18.52], [9.231, 4.186, 17.892], [1.5, 2.28, 17.775], [1.151, 7.359, 18.375], [8.046, 7.586, 23.506], [9.757, 7.44, 19.914], [9.79, 3.626, 23.884], [9.685, 0.563, 18.627], [2.857, 0.792, 18.633], [1.04, 7.587, 23.507], [2.786, 4.801, 20.33], [9.791, 6.434, 23.935], [9.794, 10.248, 22.408], [9.794, 1.183, 23.936], [1.042, 6.115, 22.119], [4.583, 8.63, 19.835], [2.251, 6.639, 16.213], [8.1, 9.672, 18.205], [9.926, 6.06, 18.317], [2.794, 3.629, 23.886], [1.043, 2.333, 23.513], [2.51, 4.28, 16.165], [4.201, 4.762, 18.191], [4.498, 9.958, 18.247], [0.713, 10.13, 12.589], [0.482, 3.548, 13.131], [4.428, 4.529, 15.007], [10.103, 0.98, 16.547], [8.07, 1.79, 18.413], [8.635, 9.598, 11.953], [8.117, 2.836, 16.246], [5.879, 0.903, 11.746], [4.281, 1.259, 13.017], [7.214, 8.319, 10.529], [6.256, 2.246, 19.996], [6.783, 4.049, 17.886], [3.495, 8.645, 16.323], [7.837, 8.258, 16.072], [4.723, 1.327, 15.152]]}, "structure_after_r2SCAN": {"cell_angstrom": [10.5, 10.5, 29.0], "elements": "O Si Si O O Si Si O O Si O O Si O O O O O Si O O O O O O O O O Si O O Si O O O Si Si O O O Si O O O Si O O Si O O Si Si Si O Si O O O O Si O O Si Si Si O Si Si O O O O Hf Hf O Hf Hf O O O Hf Hf O O O O O O O O O O Hf O O O Hf Hf Hf O O O O O O Hf O Hf O O O O O O O O O Hf Hf Hf O O O Hf O O O Hf O O Hf Hf Hf O O Hf O O Hf O O Hf O Hf La O O O Sr O O O O La La O Sr O O Sr Sr La", "tags": "100010111110100100110000101010101110111100001000010111000110101000100110121112112212122212122221121221112221121211222221211111121211212222111122111111111111111111", "positions_angstrom": [[10.36, 10.531, 9.857], [2.773, 7.508, 5.946], [5.548, 6.995, 6.75], [3.584, 1.217, 7.691], [6.119, 6.71, 15.844], [3.217, 6.475, 8.456], [9.664, 5.526, 10.405], [6.425, 2.794, 13.792], [5.419, 9.313, 12.083], [1.64, 9.236, 13.075], [8.262, 2.487, 9.18], [2.497, 7.604, 7.545], [4.742, 8.931, 13.492], [8.548, 8.969, 5.788], [0.393, 4.509, 6.524], [0.539, 6.067, 11.146], [6.854, 7.806, 7.262], [10.115, 5.268, 8.887], [4.923, 2.343, 8.334], [9.841, 7.493, 16.197], [9.142, 8.653, 8.358], [6.147, 5.694, 5.988], [2.276, 0.732, 5.558], [8.913, 0.657, 7.325], [6.462, 5.424, 13.393], [10.33, 0.14, 5.18], [1.442, 3.098, 14.959], [8.212, 4.478, 7.231], [9.925, 10.545, 11.474], [4.796, 1.503, 5.408], [8.347, 6.318, 10.598], [2.027, 4.667, 6.478], [2.9, 6.686, 10.01], [1.016, 5.624, 18.136], [4.969, 2.205, 9.848], [0.05, 9.358, 8.778], [7.237, 4.005, 13.107], [0.833, 5.952, 14.569], [3.151, 9.496, 13.615], [1.895, 8.098, 11.962], [6.69, 4.342, 6.689], [7.545, 0.778, 5.064], [4.416, 7.71, 5.793], [2.776, 3.269, 6.068], [1.021, 2.158, 16.212], [5.593, 3.934, 7.831], [2.401, 5.958, 5.51], [9.656, 5.201, 7.34], [9.346, 6.672, 6.729], [9.244, 1.559, 11.584], [8.824, 0.057, 5.793], [5.408, 6.075, 14.518], [1.52, 7.272, 10.673], [0.817, 8.156, 9.536], [1.202, 10.078, 5.886], [2.55, 5.073, 7.966], [4.798, 6.534, 8.11], [9.733, 3.958, 10.923], [4.65, 7.299, 13.712], [6.364, 1.635, 5.821], [7.306, 3.42, 11.512], [6.475, 1.238, 7.404], [8.62, 2.804, 10.759], [3.366, 1.736, 6.175], [7.773, 1.135, 8.387], [0.888, 9.844, 7.476], [0.714, 7.361, 15.344], [8.456, 7.984, 7.054], [6.737, 3.186, 5.576], [0.804, 8.688, 14.351], [7.259, 0.112, 9.475], [1.851, 8.677, 5.292], [4.352, 4.199, 19.623], [4.315, 3.175, 23.368], [9.803, 2.949, 19.644], [7.813, 4.258, 19.48], [0.774, 9.474, 19.745], [2.564, 2.027, 23.792], [2.531, 3.096, 19.873], [4.25, 2.792, 18.02], [2.561, 11.093, 22.265], [6.067, 11.091, 22.263], [8.689, 4.103, 13.771], [4.314, 4.428, 21.787], [2.293, 1.11, 16.305], [6.066, 9.718, 23.733], [9.564, 9.718, 23.745], [7.825, 9.68, 21.782], [2.614, 8.384, 20.085], [2.562, 7.28, 23.794], [6.09, 10.769, 20.049], [4.314, 1.704, 21.978], [9.562, 5.838, 22.269], [7.814, 6.956, 21.974], [6.065, 2.026, 23.792], [0.817, 10.961, 18.356], [7.761, 9.236, 19.677], [4.314, 8.426, 23.365], [2.532, 7.006, 18.658], [0.806, 9.68, 21.782], [7.816, 4.43, 21.785], [9.475, 10.739, 20.144], [6.014, 8.206, 19.772], [5.448, 9.635, 14.764], [0.813, 1.707, 21.976], [2.561, 5.839, 22.272], [4.313, 6.953, 21.979], [0.811, 4.245, 19.662], [6.038, 5.625, 20.06], [6.066, 4.468, 23.74], [6.218, 1.882, 16.378], [7.816, 1.707, 21.973], [7.734, 7.611, 18.034], [9.57, 5.571, 20.097], [0.813, 4.429, 21.789], [2.56, 9.719, 23.733], [6.064, 7.278, 23.792], [7.816, 3.174, 23.367], [6.064, 5.84, 22.269], [5.884, 6.656, 18.181], [4.315, 9.678, 21.782], [4.23, 8.063, 18.034], [2.629, 10.859, 20.149], [5.971, 1.624, 18.379], [8.963, 4.967, 17.758], [1.347, 3.054, 17.585], [0.889, 8.149, 18.261], [7.816, 8.426, 23.365], [9.519, 8.247, 19.815], [9.56, 4.466, 23.743], [9.448, 1.337, 18.438], [2.641, 1.562, 18.517], [0.811, 8.427, 23.366], [2.569, 5.629, 20.182], [9.561, 7.274, 23.794], [9.564, 11.088, 22.267], [9.564, 2.023, 23.794], [0.812, 6.954, 21.978], [4.386, 9.422, 19.707], [2.122, 7.314, 16.231], [7.907, 10.436, 18.011], [9.69, 6.824, 18.26], [2.564, 4.469, 23.744], [0.813, 3.173, 23.371], [2.406, 4.955, 16.187], [3.977, 5.547, 18.052], [4.278, 10.747, 18.115], [0.826, 10.472, 12.37], [0.446, 4.181, 13.112], [4.399, 4.852, 14.907], [9.94, 1.798, 16.358], [7.83, 2.556, 18.263], [8.904, 9.433, 11.896], [7.854, 3.686, 16.16], [5.766, 1.21, 11.881], [4.067, 1.621, 12.979], [7.228, 8.401, 10.649], [6.015, 3.034, 19.882], [6.523, 4.769, 17.843], [3.36, 9.397, 16.19], [7.637, 8.871, 15.91], [4.419, 2.284, 15.036]]}, "run_times": ["melt and quench of 2 cells with the learned potential PET-MAD, 64 runs (162 atoms): 2,197 to 5,242 s each on 4 vCPUs (AMD EPYC, Intel Xeon).", "r²SCAN relaxation, 128 runs (162 atoms): 117 to 1,333 s each on 16 vCPUs (AMD EPYC, Intel Xeon).", "HSE06 single point, 4 runs (162 atoms): 443 to 691 s each on 16 vCPUs (AMD EPYC)."]}